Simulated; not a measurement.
{"formula": "YZrIr2Ga4", "space_group": "Amm2", "property": "Mössbauer parameters", "of": {"nucleus": "193Ir"}, "method": {"name": "r²SCAN", "program": "dft", "known_error": "These runs use's own PAW data, which differ from the ground state's."}, "notes": ["Spin–orbit coupling is left out, which can move the gradients at and beside Ir. In our tests it moved some heavy elements' by next to nothing, and Bi's in Bi₂Se₃ by over half."], "values": {"sites": {"Ir1": {"isomer_shift_mm_per_s": 0.4, "quadrupole_splitting_mm_per_s": 1.81, "Vzz_1e21_V_per_m2": 11.8, "asymmetry": 0.04, "Vzz_axis": "along a"}, "Ir2": {"isomer_shift_mm_per_s": 0.41, "quadrupole_splitting_mm_per_s": 3.29, "Vzz_1e21_V_per_m2": 21.2, "asymmetry": 0.21, "Vzz_axis": "along a"}}, "mean_isomer_shift_mm_per_s": 0.41}, "structure": {"cell": {"a": 6.552, "b": 4.273, "c": 9.914}, "sites": [["Y", "2a", 0, 0, 0], ["Zr", "2b", 0.5, 0, 0.1692], ["Ir", "2a", 0, 0, 0.2877], ["Ir", "2b", 0.5, 0, 0.8829], ["Ga", "4c", 0.2032, 0, 0.7155], ["Ga", "4c", 0.3059, 0, 0.4511]], "relaxed_in": "r²SCAN", "starting_structure": "a calculated one from the Open Quantum Materials Database"}, "ground_state": {"method": "r²SCAN", "program": "dft", "energy_above_hull_meV_per_atom": 51, "magnetic_order": "none"}, "notes_on_the_results": {"notes": ["The parameters are for atoms at rest. Velocities are for the γ ray of 73 keV. The splitting has the sign of eQVzz, for the ground level's tabulated quadrupole moment Q of +751 mb (Stone, IAEA, INDC(NDS)-0833, 2021). A site's number counts its element's sites in the structure's order.", "By Löwdin's projections in the DFT code, Ir1's d orbitals hold 8.09 electrons, and dxy + dx²−y² − (dxz + dyz)/2 − dz² is +0.10, with z along the axis of Vzz; Ir2's d orbitals hold 8.08 electrons, and dxy + dx²−y² − (dxz + dyz)/2 − dz² is −0.02, with z along the axis of Vzz. These counts move charge from anions to cations, so they compare only between sites with like neighbours, and to about 0.03 electron. A positive imbalance makes Vzz more positive, but uneven p orbitals, which aren't counted, often outweigh it.", "The isomer shift is against Ir metal, from the density at the nucleus by a straight line that is fitted to the measured shifts of 7 sites. So few sites make the known error itself unsure, and five of them are complex ions, which we calculated in salts of our own choice."]}, "run_times": {"this_property": ["r²SCAN single point with electric field gradients (8 atoms, 3,000 k-points): 3.3 min on 4 vCPUs (Intel Xeon).", "r²SCAN single point with electric field gradients on a coarser k-mesh as a check (8 atoms, 1,350 k-points): 64 s on 4 vCPUs (Intel Xeon).", "r²SCAN single point (8 atoms, 600 k-points): 44 s on 4 vCPUs (AMD EPYC).", "Together these used 21 vCPU-minutes."]}}